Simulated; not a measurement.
{"formula": "Sc4NbCo5", "space_group": "P4/mmm", "property": "orbital make-up of the electronic states", "method": {"name": "r²SCAN, with Löwdin's projections of the states", "program": "our DFT code", "known_error": "In our tests on 61 crystals, our DFT code and VASP agreed within 0.05 eV on a centre and 1 point on a share nine times in ten, but another choice of orbitals often changes a share by 10 to 60% of itself, and typically moves a centre by 0.1 eV, or by 0.3 for an early metal's d and 0.7 for a metal's p."}, "notes": ["Our DFT code projects the states on free atoms' orbitals, made orthogonal by Löwdin's method, and our own script averages over energy, so counts and shares are approximate.", "A shell's centre is the mean energy of the middle 80% of its filled states, over all its element's atoms, and its marks are the means around their 10% and 90% points. Its count includes its share of the bonds, so a formally empty shell has one too.", "Energies are from the Fermi level, and states are counted down to −12 eV, or −17 for Sc 3d and Nb 4d. A shell may have gaps between its marks, so its centre is a mean and needn't be a level. Weight in a distant band can pull a mark far out, and the centre too.", "Densities of states are of both spins, and are converged to about 5%, except beside narrow peaks and in dips. Those at the Fermi level are averaged over about 0.1 eV, so beside a steep edge they take in its tail.", "The rest of the states lies in shells that aren't named, such as most elements' outer s, or in no orbital, as between the atoms. Most metals' empty p shells aren't projected on, so their neighbours' counts and shares take in part of that weight.", "The d shell of Sc is wide enough to take in part of the neighbours' states, so its weight in the filled states and at the Fermi level can be too high.", "The remaining notes are on the crystal's structure and ground state.", "r²SCAN puts the magnetic metals Cr, Fe and Co too low in energy beside many of their compounds, so one that has been made can seem unstable, most of all where that element is among its competing phases.", "r²SCAN can give a metal moments that are too large, or that the real one lacks, and can choose the wrong order."], "caution": "The crystal's structure or ground state is in some doubt; see the notes after the results.", "structure": {"cell": {"a": 3.125, "c": 15.791}, "sites": [["Sc", "2g", 0, 0, 0.202], ["Sc", "2g", 0, 0, 0.4003], ["Nb", "1a", 0, 0, 0], ["Co", "1d", 0.5, 0.5, 0.5], ["Co", "2h", 0.5, 0.5, 0.0888], ["Co", "2h", 0.5, 0.5, 0.2982]], "relaxed_in": "r²SCAN", "starting_structure": "a calculated one from the Alexandria database"}, "values": {"filled_shells": {"Sc 3d": {"electrons_per_atom": 2.0, "centre_eV": -1.73, "lower_mark_eV": -3.4, "upper_mark_eV": -0.5}, "Nb 4d": {"electrons_per_atom": 4.4, "centre_eV": -2.78, "lower_mark_eV": -4.6, "upper_mark_eV": -0.8}, "Co 3d": {"electrons_per_atom": 7.8, "centre_eV": -1.95, "lower_mark_eV": -3.3, "upper_mark_eV": -0.8}}, "states_at_the_fermi_level_per_eV_per_atom": 0.46, "mean_states_per_eV_per_atom_in_ranges_from_the_fermi_level": {"−1.5 to 0 eV": 1.3, "−0.3 to 0 eV": 0.43, "0 to 0.3 eV": 0.47, "0 to 1.5 eV": 0.61}, "shares_at_the_fermi_level_percent": {"Sc 3d": 28, "Co 3d": 23, "Nb 4d": 21, "the rest": 28}, "states_at_the_fermi_level_per_eV_per_atom_of_its_element": {"Sc 3d": 0.32, "Nb 4d": 0.97, "Co 3d": 0.21}}, "ground_state": {"method": "r²SCAN", "program": "our DFT code", "energy_above_hull_meV_per_atom": 17, "magnetic_order": "antiferromagnetic", "kind_of_order_is_decided_in_this_method": false}, "notes_on_the_results": {"notes": ["Within 1.5 eV of the Fermi level the density of states, per eV and atom and averaged over about 0.1 eV, is highest (2.44) at the lower end of that range. Within 1.5 eV of the Fermi level it is lowest (0.31) at +0.75 eV.", "The remaining notes are on the crystal's structure and ground state.", "The magnetic order is undecided, since the lowest states are too close to rank with confidence."]}, "run_times": {"this_property": ["Our DFT code, r²SCAN single point with density of states (20 atoms, 363 k-points, 1,323-point k-mesh for the density of states, spin-polarised): 93 s on 16 vCPUs (AMD EPYC)."]}}